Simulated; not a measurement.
{"formula": "Mg2InSbN4", "space_group": "Pmn2_1", "property": "surface energy and band edges", "of": {"face": "(1 1 0)", "termination": "InN, with MgN at 0.37 Å beneath it as cut"}, "method": {"name": "r²SCAN on a slab, with HSE06 for the band edges that are marked so", "program": "dft", "known_error": "In our tests on ten faces, ionisation energies were on average 0.4 eV off in HSE06 and 0.8 in r²SCAN, and up to 1.1 and 1.7 too low (MgO), and seven faces' affinities 0.3 and 0.4 eV off on average, and up to 0.9 and 1.2; the surface energy is untested."}, "notes": ["The band edges are the crystal's own, and leave out the face's states in the gap.", "The cut breaks 8.1 Mg–N (2.09 Å) and 4.0 In–N (2.17 Å) bonds per nm², for the two new faces together.", "The slab is bare and stoichiometric. A learned potential (PET-OMat) chose its cut and starting positions, from which r²SCAN relaxed it, with its middle held. A reconstruction may have been missed.", "The values leave out spin–orbit coupling.", "The remaining notes are on the crystal's structure and ground state.", "The gap in r²SCAN is typically 20 to 30% too narrow, by our tests."], "values": {"surface_energy_J_per_m2": 1.42, "ionisation_energy_eV": 5.19, "electron_affinity_eV": 3.66, "ionisation_energy_hse06_eV": 5.62, "electron_affinity_hse06_eV": 3.37, "gap_at_face_eV": 1.3, "filled_surface_states_above_valence_top_eV": 0.23, "tensile_surface_stress_averaged_over_directions_N_per_m": -0.4, "outer_atoms_move_out_from_slab_middle_A": {"N": -0.01, "In": -0.24}}, "structure": {"cell": {"a": 6.831, "b": 5.943, "c": 5.486}, "sites": [["Mg", "4b", 0.2492, 0.167, 0], ["In", "2a", 0, 0.3351, 0.4989], ["Sb", "2a", 0, 0.6701, 0.9952], ["N", "2a", 0, 0.349, 0.1022], ["N", "2a", 0, 0.6779, 0.632], ["N", "4b", 0.2355, 0.8337, 0.1177]], "relaxed_in": "r²SCAN", "starting_structure": "a calculated one from the Alexandria database", "slab": {"atoms": 80, "thickness_A": 22.4, "surface_cell": {"a": 5.49, "b": 9.05, "gamma": 90.0}}}, "ground_state": {"method": "r²SCAN", "program": "dft", "energy_above_hull_meV_per_atom": 7, "magnetic_order": "none"}, "run_times": {"this_property": ["The learned potential PET-OMat, first guess at the structure, which DFT may not use (16 atoms): 6 s on 4 vCPUs (AMD EPYC).", "The learned potential PET-OMat, screening and relaxations of candidate slabs, 4 runs (at most 128 atoms): from 92 s (1 face) to 7.0 min (13 faces) on 16 vCPUs, summing to 12 min.", "r²SCAN relaxation in a fixed cell, 4 runs (cell with vacuum): from 18 s (32 atoms, 9 k-points, 4 steps) to 42 s (80 atoms, 6 k-points, 4 steps) on 16 vCPUs, summing to 2.0 min.", "r²SCAN single point, 8 runs: from 13 s (16 atoms, 72 k-points) to 50 s (48 atoms, 12 k-points, cell with vacuum) on 4 vCPUs (AMD EPYC), summing to 3.1 min.", "r²SCAN single point, 8 runs: from 22 s (48 atoms, 12 k-points, cell with vacuum) to 2.5 min (48 atoms, 100 k-points, cell with vacuum) on 16 vCPUs (AMD EPYC), summing to 7.4 min.", "r²SCAN single point with band energies, 2 runs (12 k-points, cell with vacuum): 44 s (48 atoms, bands at 22 k-points) and 89 s (80 atoms, bands at 18 k-points) on 16 vCPUs (AMD EPYC).", "r²SCAN single point with band energies, 2 runs (16 atoms, bands at 1 k-point): 13 s (36 k-points) and 15 s (54 k-points) on 4 vCPUs (AMD EPYC).", "HSE06 single point (16 atoms, 54 k-points): 24 s on 16 vCPUs (AMD EPYC).", "HSE06 single point, 2 runs (6 k-points, cell with vacuum): 3.1 min (32 atoms) and 18 min (48 atoms) on 16 vCPUs (AMD EPYC).", "Together these used 12 vCPU-hours.", "These runs were for 4 cuts of its faces together."]}}